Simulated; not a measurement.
{"material": "P4₂/nmc Nb₄O₅(101) on Cmcm HfTe₅(010)", "family": "joints between two conductors", "design": {"substrate": "HfTe5", "film": "Nb4O5", "fit": 1}, "method": "One abrupt interface between two stoichiometric slabs in vacuum, at 0 K, with the film strained to the substrate. Indices are on the axes of each space group's standard setting. Each crystal was relaxed beforehand in r²SCAN+rVV10 in VASP. The learned potential PET-MAD ranked its faces and endings, and with D3 chose the arrangement, and but for magnetic metals and some other magnets set the film's thinning and inner displacements and each slab's far face, which DFT holds as they are. r²SCAN+rVV10 in our DFT code (PAW, 480 eV, dipole correction) relaxed up to 6 Å on each side of the interface, and the same atoms of each slab alone, for up to three pairs of endings. The values are those of the pair with the highest work of separation less the cost of its two cuts, which is the potential's less what the bare slabs gain in DFT.", "check_against_measurements": {"summary": "The works were compared with published values for 30 pairs. The 6 pairs of solid elements, whose values rest on estimated surface energies, were 0.27 J/m² off (root mean square), but the 24 of a metal on a carbide, nitride or boride, mostly measured as liquid drops and then raised by 28% (the median by which the solid metals' calculated surface energies exceed their liquids' measured surface tensions), were 1.3 J/m² too high on average, and their differences hardly beat predicting none (1.15 against 1.26 J/m²). The work functions of 41 faces, nearly all of elements, were 0.31 eV off, and 0.11 eV too low on average. Works between other compounds, and the distance, are unchecked. About a fifth of the library was added after this comparison: most of its magnets, ordered alloys and semimetals, every crystal of over 24 atoms, and those with Pr, Nd or a noble gas.", "properties": {"work of separation": {"bar": "missed, with an error in a change of 1.18 J/m², against a bar of 0.45 and 1.44 for predicting no change", "least_change_taken_as_resolved": "1.45 J/m²"}, "contact potential": {"bar": "missed, with an error in a change of 0.41 eV, against a bar of 0.30 and 0.82 for predicting no change", "least_change_taken_as_resolved": "0.45 eV"}}}, "warnings": ["Nothing tests how far the two crystals would react in time, or whether this interface could be grown. Other faces, endings or oxygen contents can give very different values."], "caution": "Some of these results are doubtful; see the notes after them.", "substrate": {"formula": "HfTe5", "space_group": "Cmcm", "lattice_lengths_A": [3.994, 14.745, 13.71], "face": "(010)", "cells_in_the_ending": 1, "outer_planes_before_relaxing": "Te₂, HfTe at 1.5 Å, Te₂ at 2.1 Å", "on_the_relaxed_bare_face": "each element's outermost atom lies at a depth of 0.0 Å for Te and 1.7 Å for Hf", "bare_work_function_eV": 4.5}, "film": {"formula": "Nb4O5", "space_group": "P4_2/nmc", "lattice_lengths_A": [6.645, 6.645, 4.8], "face": "(101)", "cells_in_the_ending": 1, "outer_planes_before_relaxing": "Nb, O₄ at 0.8 Å, Nb₂ at 1.1 Å, Nb at 1.6 Å (the cut goes through a plane of Nb₂, and leaves it partly filled, with Nb)", "on_the_relaxed_bare_face": "each element's outermost atom lies at a depth of 0.0 Å for Nb and 0.3 Å for O", "note": "The lattice lengths are the unstrained crystal's, and the bare levels the strained film's.", "bare_work_function_eV": 3.28}, "fit": "2 cells of Nb₄O₅(101) on 2 of HfTe₅(010), with [10-1] along [100], in 109.5 Å² and 156 atoms; the film is strained by +3.2% and −2.5% in the plane and −0.1% along its normal", "values": {"work_of_separation_J_per_m2": 1.04, "shortest_distance_across_A": 2.7, "contact_potential_eV": -1.22}, "standard_errors": {"contact_potential_eV": 0.11}, "definitions": {"work_of_separation_J_per_m2": "The energy to part the interface into two relaxed slabs, with the film still strained.", "shortest_distance_across_A": "The shortest distance between an atom of the substrate and one of the film.", "contact_potential_eV": "The film's work function less the substrate's, on the bare faces that join.", "standard_errors": "Rough allowances for tied endings, a field in a slab, charge in r²SCAN's bands or a semimetal's gap on the k-mesh. They aren't statistical, and leave out the method's own error."}, "search": ["the learned potential PET-MAD, with D3's dispersion, relaxed 32 placings of 2 pairs of endings, and has a work of separation of 1.13 J/m² for this one", "HfTe₅ ends, before relaxing and in one cell of its face, in Te₂, HfTe at 1.5 Å, Te₂ at 2.1 Å", "Nb₄O₅ ends, before relaxing and in one cell of its face, in Nb, O₄ at 0.8 Å, Nb₂ at 1.1 Å, Nb at 1.6 Å (the cut goes through a plane of Nb₂, and leaves it partly filled, with Nb)"], "other_endings": ["in the same DFT with Nb₄O₅ ending in O, Nb at 0.4 Å, Nb₂ at 0.8 Å, O₄ at 1.1 Å (the cut goes through a plane of O₂, and leaves it partly filled, with O), which ranks 0.09 J/m² behind: contact potential −0.45 eV and work of separation 0.86 J/m², with a bare work function of 4.05 eV for Nb₄O₅ and Nb–Te nearest across (its joined cell's furthest atom, of Te, moved 2.27 Å; less sure, for a rearranged joined cell and a rearranged bare slab)"], "bonding": "shortest distance across 2.70 Å (Nb–Te, the film's atom first); contacts within 1.17 times their covalent radii and 0.7 Å of both atoms' shortest: Nb–Te 9.1 per nm² at 2.70–3.20 Å", "structure": {"cell_A": [[7.989, 0.0, 0.0], [0.0, 13.71, 0.0], [0.0, 0.0, 38.4]], "symbols": "Te Te Te Hf Te Te Te Te Hf Te Te Te Te Te Te Hf Te Te Te Te Hf Te Te Te Te Te Te Hf Te Te Te Te Hf Te Te Te Te Te Te Hf Te Te Te Te Hf Te Te Te Nb O O O O Nb Nb Nb O O Nb Nb Nb O O O O Nb Nb O O O O Nb Nb Nb O O Nb Nb Nb O O O O Nb Nb O O O O Nb Nb Nb O O Nb Nb Nb O O O O Nb Nb O O O O Nb Nb Nb O O Nb Nb Nb O O O O Nb Nb O O O O Nb Nb Nb O O Nb Nb Nb O O O O Nb Nb O O O O Nb Nb Nb O O Nb Nb Nb O O O O Nb", "substrate_atoms": 48, "positions_from_the_learned_potential_A": [[1.99, 2.04, 6.65], [1.99, 4.8, 6.64], [3.99, 10.29, 7.98], [3.99, 3.43, 8.34], [1.99, 7.73, 8.68], [1.99, 12.84, 8.68], [3.99, 5.97, 9.88], [3.99, 0.89, 9.88], [2.0, 10.28, 10.19], [1.99, 3.44, 10.53], [0.0, 11.66, 11.87], [0.0, 8.9, 11.87], [3.99, 2.05, 13.98], [3.99, 4.81, 13.98], [2.09, 10.15, 15.44], [2.0, 3.38, 15.6], [0.15, 7.61, 16.03], [0.0, 12.76, 15.94], [1.6, 5.88, 19.02], [2.01, 0.87, 17.05], [0.08, 10.14, 17.57], [0.0, 3.25, 17.82], [1.93, 11.9, 19.03], [2.11, 8.75, 19.24], [5.99, 2.04, 6.65], [5.98, 4.8, 6.64], [7.99, 10.29, 7.98], [7.98, 3.43, 8.34], [5.99, 7.73, 8.68], [5.98, 12.84, 8.68], [7.98, 5.97, 9.88], [7.99, 0.89, 9.88], [5.99, 10.28, 10.19], [5.99, 3.44, 10.53], [3.99, 11.66, 11.87], [3.99, 8.9, 11.87], [7.99, 2.05, 13.98], [7.99, 4.81, 13.98], [6.05, 10.12, 15.49], [6.0, 3.42, 15.63], [3.82, 7.54, 16.18], [4.07, 12.7, 16.0], [6.01, 5.96, 17.07], [6.02, 0.89, 17.11], [4.08, 10.15, 17.62], [3.97, 3.4, 17.84], [6.25, 11.89, 19.2], [6.19, 8.55, 19.21], [4.12, 8.67, 31.76], [3.14, 10.28, 31.38], [7.21, 10.54, 31.26], [7.21, 6.79, 31.26], [3.14, 7.06, 31.38], [1.14, 6.6, 30.79], [1.14, 10.73, 30.79], [6.49, 8.67, 30.48], [4.62, 5.24, 29.89], [0.82, 8.66, 30.42], [6.74, 5.24, 29.91], [4.09, 7.16, 29.43], [4.08, 10.17, 29.43], [2.13, 10.59, 28.99], [6.14, 10.11, 29.04], [6.15, 7.23, 29.04], [2.13, 6.74, 28.99], [0.89, 5.24, 28.2], [1.58, 8.67, 28.18], [0.35, 10.14, 27.39], [4.32, 10.61, 27.38], [4.32, 6.73, 27.38], [0.36, 7.19, 27.39], [6.39, 6.63, 27.06], [6.39, 10.71, 27.06], [3.72, 8.67, 26.61], [1.79, 5.24, 26.22], [5.87, 8.67, 26.32], [3.94, 5.24, 25.94], [1.28, 7.26, 25.47], [1.28, 10.06, 25.49], [7.32, 10.61, 25.17], [3.35, 10.16, 25.19], [3.36, 7.17, 25.16], [7.31, 6.73, 25.15], [6.09, 5.25, 24.38], [6.78, 8.67, 24.33], [5.6, 10.19, 23.5], [1.55, 10.71, 23.51], [1.55, 6.64, 23.48], [5.56, 7.17, 23.51], [3.6, 6.68, 23.11], [3.6, 10.62, 23.17], [0.99, 8.71, 22.69], [7.02, 5.14, 22.34], [3.09, 8.64, 22.76], [1.26, 5.24, 21.96], [6.55, 7.35, 21.69], [6.52, 10.08, 21.61], [4.47, 10.4, 21.34], [0.48, 10.28, 21.39], [0.45, 7.17, 21.4], [4.57, 6.7, 21.22], [3.7, 5.14, 20.62], [4.12, 1.81, 31.76], [3.14, 3.42, 31.38], [7.21, 3.69, 31.26], [7.21, 13.65, 31.26], [3.14, 0.2, 31.38], [1.14, 13.46, 30.79], [1.14, 3.88, 30.79], [6.49, 1.81, 30.48], [4.62, 12.1, 29.89], [0.82, 1.81, 30.42], [6.74, 12.1, 29.91], [4.09, 0.31, 29.43], [4.08, 3.32, 29.43], [2.13, 3.74, 28.99], [6.14, 3.25, 29.04], [6.15, 0.37, 29.04], [2.13, 13.6, 28.99], [0.89, 12.09, 28.2], [1.58, 1.81, 28.18], [0.35, 3.29, 27.39], [4.32, 3.75, 27.38], [4.32, 13.59, 27.38], [0.36, 0.33, 27.39], [6.39, 13.48, 27.06], [6.39, 3.85, 27.06], [3.72, 1.81, 26.61], [1.79, 12.09, 26.22], [5.87, 1.81, 26.32], [3.94, 12.1, 25.97], [1.28, 0.43, 25.47], [1.28, 3.2, 25.46], [7.31, 3.76, 25.15], [3.34, 3.3, 25.15], [3.35, 0.33, 25.16], [7.32, 13.59, 25.16], [6.09, 12.09, 24.42], [6.78, 1.81, 24.33], [5.54, 3.3, 23.56], [1.52, 3.79, 23.44], [1.53, 13.55, 23.46], [5.56, 0.32, 23.56], [3.61, 13.63, 23.13], [3.6, 3.73, 23.1], [0.92, 1.8, 22.59], [7.17, 12.23, 22.56], [3.03, 1.83, 22.66], [1.3, 12.12, 22.0], [6.57, 0.24, 21.76], [6.58, 3.28, 21.77], [4.63, 3.52, 21.2], [0.46, 3.31, 21.22], [0.49, 0.28, 21.2], [4.61, 0.21, 21.22], [3.89, 12.14, 20.81]], "relaxed_positions_A": [[1.99, 2.04, 6.65], [1.99, 4.8, 6.64], [3.99, 10.29, 7.98], [3.99, 3.43, 8.34], [1.99, 7.73, 8.68], [1.99, 12.84, 8.68], [3.99, 5.97, 9.88], [3.99, 0.89, 9.88], [2.0, 10.28, 10.19], [1.99, 3.44, 10.53], [0.0, 11.66, 11.87], [0.0, 8.9, 11.87], [3.99, 2.05, 13.98], [3.99, 4.81, 13.98], [2.11, 10.14, 15.43], [2.0, 3.35, 15.61], [0.28, 7.5, 16.12], [-0.04, 12.65, 15.93], [1.37, 5.77, 19.07], [2.03, 0.81, 17.03], [0.15, 10.08, 17.56], [0.01, 3.21, 17.81], [1.96, 11.84, 19.08], [2.18, 8.69, 19.24], [5.99, 2.04, 6.65], [5.98, 4.8, 6.64], [7.99, 10.29, 7.98], [7.98, 3.43, 8.34], [5.99, 7.73, 8.68], [5.98, 12.84, 8.68], [7.98, 5.97, 9.88], [7.99, 0.89, 9.88], [5.99, 10.28, 10.19], [5.99, 3.44, 10.53], [3.99, 11.66, 11.87], [3.99, 8.9, 11.87], [7.99, 2.05, 13.98], [7.99, 4.81, 13.98], [6.08, 10.19, 15.5], [6.0, 3.44, 15.62], [3.96, 7.62, 16.11], [4.04, 12.71, 15.99], [6.03, 5.97, 17.12], [6.04, 0.92, 17.09], [4.09, 10.2, 17.64], [3.94, 3.47, 17.84], [6.34, 11.97, 19.22], [6.2, 8.67, 19.29], [4.09, 8.63, 31.76], [3.12, 10.24, 31.38], [7.18, 10.5, 31.26], [7.19, 6.75, 31.26], [3.12, 7.02, 31.38], [1.12, 6.56, 30.79], [1.11, 10.69, 30.79], [6.47, 8.63, 30.48], [4.6, 5.2, 29.89], [0.79, 8.62, 30.42], [6.72, 5.2, 29.92], [4.06, 7.12, 29.44], [4.06, 10.13, 29.44], [2.11, 10.55, 29.0], [6.12, 10.07, 29.05], [6.12, 7.18, 29.05], [2.11, 6.7, 29.0], [0.87, 5.2, 28.21], [1.56, 8.63, 28.19], [0.33, 10.1, 27.39], [4.3, 10.56, 27.38], [4.3, 6.69, 27.38], [0.33, 7.15, 27.39], [6.37, 6.59, 27.06], [6.36, 10.67, 27.06], [3.7, 8.63, 26.61], [1.77, 5.2, 26.22], [5.85, 8.62, 26.32], [3.93, 5.2, 25.94], [1.26, 7.22, 25.48], [1.27, 10.02, 25.5], [7.31, 10.56, 25.19], [3.34, 10.12, 25.21], [3.33, 7.12, 25.17], [7.29, 6.69, 25.14], [6.07, 5.21, 24.4], [6.81, 8.64, 24.32], [5.57, 10.14, 23.59], [1.57, 10.64, 23.52], [1.53, 6.61, 23.45], [5.53, 7.17, 23.51], [3.6, 6.6, 23.15], [3.63, 10.56, 23.19], [1.02, 8.71, 22.66], [6.99, 5.21, 22.3], [3.06, 8.6, 22.89], [1.3, 5.21, 21.98], [6.51, 7.29, 21.7], [6.51, 10.35, 21.71], [4.47, 10.22, 21.35], [0.48, 10.15, 21.35], [0.37, 7.27, 21.35], [4.55, 6.63, 21.24], [3.6, 5.13, 20.55], [4.09, 1.77, 31.76], [3.12, 3.38, 31.38], [7.18, 3.65, 31.26], [7.19, 13.61, 31.26], [3.12, 0.16, 31.38], [1.12, 13.42, 30.79], [1.11, 3.84, 30.79], [6.47, 1.77, 30.48], [4.6, 12.05, 29.89], [0.79, 1.77, 30.42], [6.72, 12.06, 29.92], [4.06, 0.27, 29.44], [4.06, 3.28, 29.44], [2.11, 3.7, 29.0], [6.12, 3.21, 29.05], [6.12, 0.33, 29.05], [2.11, 13.55, 29.0], [0.87, 12.05, 28.21], [1.56, 1.77, 28.19], [0.33, 3.24, 27.39], [4.3, 3.71, 27.38], [4.3, 13.55, 27.38], [0.33, 0.29, 27.39], [6.37, 13.44, 27.06], [6.36, 3.81, 27.06], [3.7, 1.77, 26.61], [1.77, 12.05, 26.22], [5.85, 1.77, 26.32], [3.92, 12.06, 25.97], [1.27, 0.39, 25.49], [1.25, 3.16, 25.47], [7.29, 3.7, 25.14], [3.32, 3.26, 25.15], [3.34, 0.29, 25.17], [7.31, 13.55, 25.17], [6.08, 12.04, 24.46], [6.8, 1.75, 24.29], [5.52, 3.23, 23.56], [1.5, 3.73, 23.39], [1.55, 13.51, 23.46], [5.58, 0.24, 23.57], [3.63, 13.59, 23.13], [3.58, 3.73, 23.14], [0.92, 1.7, 22.6], [7.37, 12.03, 22.76], [3.01, 1.78, 22.74], [1.4, 12.03, 22.0], [6.55, -0.16, 21.75], [6.54, 3.38, 21.79], [4.62, 3.56, 21.21], [0.32, 3.09, 21.19], [0.43, 0.23, 21.22], [4.62, 0.19, 21.26], [3.99, 12.05, 20.84]], "largest_force_eV_per_A": 0.055}, "notes_on_the_results": {"warnings": ["HfTe₅ has few states at its Fermi level, which its faces, strain or doping can therefore move, and it's calculated without spin–orbit coupling. On this k-mesh its slab shows a gap of 0.22 eV, within which that level is unsure, and the standard errors allow half of it.", "The joined cell has rearranged, moving an atom of Te in HfTe₅ by 2.0 Å, and another search could end elsewhere."]}, "run_times": ["structure search with the learned potential PET-MAD and D3 (156 atoms): 289 s on 16 vCPUs (Intel Xeon).", "r²SCAN+rVV10 relaxation of a slab in our DFT code, 5 runs (48 to 156 atoms): 86 to 1,062 s each on 16 vCPUs (AMD EPYC, Intel Xeon).", "r²SCAN+rVV10 single point of a slab in our DFT code, 3 runs (108 to 156 atoms): 137 to 912 s each on 60 vCPUs (AMD EPYC).", "r²SCAN+rVV10 single point of a slab in our DFT code, 2 runs (48 to 108 atoms): 170 to 293 s each on 16 vCPUs (Intel Xeon)."]}